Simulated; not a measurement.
{"formula": "CeMgTeO6", "space_group": "P-31c", "property": "spin–orbit splittings at the band edges", "method": {"name": "r²SCAN with spin–orbit coupling", "program": "dft", "known_error": "In our tests on 11 semiconductors with no atom heavier than tellurium, r²SCAN's split-off energies were typically 5% under the measured ones (in Carrier and Wei, arXiv:cond-mat/0403409), while its gaps are usually too narrow, and its spin splittings have had only one test against measurement (Sakano et al., arXiv:1205.3005)."}, "notes": ["The bands, and so the gap, were made self-consistent with spin–orbit coupling, with no atom moved.", "The crystal has an inversion, which with time reversal keeps every level twofold, so no band's spins are split.", "Coordinates of k are in the reciprocal axes of the conventional cell.", "The remaining notes are on the crystal's structure and ground state.", "The gap in r²SCAN is typically 20 to 30% too narrow, by our tests."], "values": {"r²SCAN_gap_without_the_coupling_eV": 1.85, "r²SCAN_gap_with_the_coupling_eV": 1.76, "valence_top_at": "near k = (0.17, 0.17, 0.17)", "conduction_bottom_at": "Γ", "valence_spin_splitting_meV": 0, "valence_spin_splitting_coefficient_α_eV_Å": 0, "conduction_spin_splitting_meV": 0, "conduction_spin_splitting_coefficient_α_eV_Å": 0}, "structure": {"cell": {"a": 5.194, "c": 9.71}, "sites": [["Ce", "2b", 0, 0, 0], ["Mg", "2c", "1/3", "2/3", 0.25], ["Te", "2d", "2/3", "1/3", 0.25], ["O", "12i", 0.0215, 0.3658, 0.6384]], "relaxed_in": "r²SCAN", "starting_structure": "a calculated one from the Alexandria database"}, "ground_state": {"method": "r²SCAN", "program": "dft", "energy_above_hull_meV_per_atom": 15, "magnetic_order": "none"}, "notes_on_the_results": {"notes": ["Without the coupling, neither edge is a threefold level that lies clear of the other bands, so no split-off energy is given."]}, "run_times": {"this_property": ["r²SCAN+SOC single point with band energies (18 atoms, 48 k-points, with a search for the band edges over many further k-points): 10 s on 16 vCPUs (AMD EPYC)."]}}